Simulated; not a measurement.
{"material": "amorphous Si₀.₆Hf₀.₄O₂ on 4H-SiC", "family": "amorphous insulators on GaN and silicon carbide", "design": {"channel": "4H-SiC", "host": "Si", "guest": "Hf", "share": 0.4, "nitrogen": 0}, "what": "one cell of amorphous Si₀.₆Hf₀.₄O₂", "formula": "Hf14O70Si21", "method": "Quenched from the melt with the learned potential PET-MAD, which also gave the vibrations, and relaxed with its cell in r²SCAN (our DFT code). The gap with vibrations is from one snapshot, so its difference from the gap at rest is noisy. A gap is at Γ. It passes over one filled level for every 20 anions, and up to as many empty ones that are spread over fewer than ten atoms. The optical permittivity is from r²SCAN in VASP.", "check_against_measurements": {"summary": "Barriers for holes were compared with 18 photoemission values from three groups, mostly of simple oxides on GaN. A change of insulator within one group's values was 0.63 eV off, against 1.03 eV for predicting no change, but among the metal oxides alone it was hardly better than predicting no change. Barriers for electrons failed the same check (1.6 eV off, no better than no change), and oxynitrides, the interface's own dipole and the other properties are unchecked.", "properties": {"barrier for holes": {"bar": "missed, with an error in a change of 0.63 eV, where 0.5 was allowed and predicting no change gives 1.03", "least_change_taken_as_resolved": "0.65 eV"}}, "failed": {"barrier for electrons": "an error in a change of 1.63 eV, against a bar of 0.50 and 1.60 for predicting no change"}}, "known_limit": "Against 12 measured cases on GaN and SiC, ten of this method's conduction edges were within about 0.8 eV, as often high as low. MgO's was about 3 eV too low, and that of an oxide of Al and Ti 1.5 eV too high. So a change in the barrier for electrons between insulators was no better than predicting none.", "caveats": ["By our own rule, a cell is partly crystallised if its cations' strongest Bragg peak is over half a perfect crystal's. Glassy ones have 0.15 to 0.4 of it, and some lie between.", "The hybrid's gaps of these glasses can miss those of real films by about 2 eV either way. Silica's is 9.9 eV against a measured 8.9 (Afanas'ev and Stesmans, 2000), and MgO's barriers on GaN are 2.3 eV for holes and 0.1 for electrons, against a measured 1.2 and 2.8 (Supardan and colleagues, 2019)."], "quench_ps": 13.8, "partly_crystallised": false, "density_g_cm3": 4.577, "optical_permittivity_zz": 2.657, "gap_ev": {"r2scan": 5.285, "hse06": 6.443, "dielectric_dependent_pbe0": 8.482, "dielectric_dependent_pbe0_with_vibrations": 8.286}, "cations": {"Hf": {"anions_around": 6.143, "median_bond_angstrom": 2.108}, "Si": {"anions_around": 4.0, "median_bond_angstrom": 1.621}}, "largest_force_left_ev_angstrom": 0.045, "structure_from_learned_potential": {"lattice_angstrom": [[11.727, 0.0, 0.0], [0.0, 11.727, 0.0], [0.0, 0.0, 11.727]], "sites_fractional": [["Hf", 0.4361, 0.7466, 0.7805], ["O", 0.1493, 0.8103, 0.8807], ["O", 0.5558, 0.3013, 0.6547], ["Hf", 0.9918, 0.1782, 0.3974], ["O", 0.5598, 0.6737, 0.8649], ["O", 0.365, 0.3172, 0.9357], ["O", 0.9251, 0.6559, 0.2734], ["O", 0.8966, 0.2461, 0.2775], ["O", 0.4816, 0.9663, 0.1311], ["O", 0.9411, 0.5299, 0.9082], ["O", 0.2174, 0.1637, 0.0411], ["O", 0.4217, 0.7501, 0.2159], ["O", 0.3193, 0.3198, 0.258], ["O", 0.9495, 0.1082, 0.7961], ["Si", 0.4598, 0.2245, 0.9653], ["Hf", 0.6037, 0.697, 0.5067], ["Si", 0.4708, 0.6388, 0.2766], ["O", 0.9641, 0.5085, 0.4496], ["Hf", 0.7738, 0.6022, 0.2274], ["Si", 0.781, 0.3144, 0.247], ["O", 0.1009, 0.0024, 0.6818], ["Hf", 0.8236, 0.9358, 0.472], ["Si", 0.4344, 0.0351, 0.7781], ["O", 0.3402, 0.392, 0.678], ["O", 0.9084, 0.3156, 0.7562], ["O", 0.773, 0.0806, 0.4044], ["O", 0.9446, 0.2072, 0.5573], ["Si", 0.7013, 0.2186, 0.0126], ["O", 0.4276, 0.113, 0.8897], ["O", 0.1045, 0.1025, 0.2732], ["O", 0.3241, 0.0422, 0.6946], ["O", 0.8635, 0.8566, 0.328], ["Si", 0.61, 0.1714, 0.6342], ["Hf", 0.1555, 0.9612, 0.3769], ["O", 0.8782, 0.9639, 0.6287], ["Si", 0.8484, 0.2586, 0.6373], ["O", 0.1938, 0.5018, 0.2996], ["O", 0.7861, 0.6847, 0.8579], ["O", 0.794, 0.6085, 0.065], ["Si", 0.2893, 0.449, 0.2169], ["Hf", 0.0077, 0.4932, 0.7598], ["O", 0.2552, 0.7803, 0.6747], ["Hf", 0.2002, 0.3213, 0.9793], ["Si", 0.8727, 0.6399, 0.9565], ["Si", 0.5483, 0.0845, 0.1454], ["Si", 0.6737, 0.6266, 0.8066], ["O", 0.0844, 0.8055, 0.3625], ["Si", 0.4455, 0.3681, 0.5908], ["O", 0.9962, 0.0086, 0.4338], ["O", 0.3909, 0.2926, 0.4905], ["Si", 0.2037, 0.0859, 0.6443], ["Si", 0.0246, 0.8486, 0.9275], ["Hf", 0.1344, 0.0462, 0.1142], ["Si", 0.2095, 0.3526, 0.7003], ["O", 0.737, 0.3011, 0.1168], ["O", 0.451, 0.6638, 0.4148], ["O", 0.9595, 0.7427, 0.9874], ["O", 0.9175, 0.7217, 0.4908], ["O", 0.8824, 0.5501, 0.6526], ["O", 0.4484, 0.9056, 0.8184], ["O", 0.7967, 0.4478, 0.266], ["O", 0.7417, 0.578, 0.4835], ["O", 0.0373, 0.9538, 0.0158], ["O", 0.0298, 0.265, 0.9482], ["O", 0.7827, 0.357, 0.5692], ["O", 0.4661, 0.1871, 0.1004], ["O", 0.3, 0.8591, 0.4118], ["O", 0.3285, 0.0612, 0.3221], ["Si", 0.8792, 0.5903, 0.5196], ["O", 0.5451, 0.0757, 0.7054], ["O", 0.6815, 0.2737, 0.3352], ["O", 0.1146, 0.4156, 0.6207], ["O", 0.5757, 0.0877, 0.2826], ["O", 0.1926, 0.2161, 0.6919], ["O", 0.4656, 0.738, 0.6113], ["O", 0.2305, 0.4386, 0.0922], ["O", 0.1301, 0.2909, 0.4123], ["O", 0.5921, 0.2637, 0.9392], ["O", 0.6813, 0.4879, 0.7971], ["O", 0.8091, 0.2069, 0.9304], ["O", 0.6114, 0.6372, 0.2793], ["O", 0.6622, 0.6523, 0.6672], ["O", 0.307, 0.6612, 0.8428], ["Hf", 0.314, 0.7275, 0.5187], ["Si", 0.6544, 0.1467, 0.3796], ["O", 0.216, 0.9198, 0.1928], ["O", 0.6767, 0.8402, 0.4853], ["O", 0.5184, 0.4836, 0.5628], ["O", 0.9545, 0.8879, 0.8164], ["Hf", 0.2879, 0.2139, 0.3808], ["O", 0.6656, 0.0962, 0.0711], ["Si", 0.1946, 0.7193, 0.7865], ["Hf", 0.1246, 0.4692, 0.4477], ["Si", 0.9297, 0.2232, 0.8677], ["Hf", 0.3755, 0.9084, 0.2463], ["O", 0.2052, 0.0863, 0.5044], ["O", 0.7431, 0.1728, 0.6716], ["O", 0.4077, 0.5255, 0.2287], ["O", 0.1618, 0.3999, 0.8225], ["Hf", 0.678, 0.4693, 0.6306], ["O", 0.2207, 0.5943, 0.5091], ["O", 0.0951, 0.6331, 0.7495], ["Si", 0.9561, 0.7596, 0.3565], ["Si", 0.9688, 0.991, 0.7266], ["O", 0.5878, 0.1459, 0.5003]]}, "structure_after_r2scan": {"lattice_angstrom": [[11.566, -0.511, -0.223], [-0.511, 11.696, -0.19], [-0.223, -0.19, 11.317]], "sites_fractional": [["Hf", 0.4311, 0.7497, 0.7956], ["O", 0.154, 0.8165, 0.8853], ["O", 0.5667, 0.2945, 0.6357], ["Hf", 0.9795, 0.1664, 0.3518], ["O", 0.5521, 0.6775, 0.8807], ["O", 0.37, 0.3428, 0.9172], ["O", 0.9783, 0.598, 0.3619], ["O", 0.8724, 0.2316, 0.2433], ["O", 0.3926, 0.9996, 0.0933], ["O", 0.9405, 0.5389, 0.9485], ["O", 0.2042, 0.1971, 0.0305], ["O", 0.4698, 0.785, 0.226], ["O", 0.3147, 0.3493, 0.2483], ["O", 0.9605, 0.1125, 0.7978], ["Si", 0.4517, 0.2446, 0.943], ["Hf", 0.5949, 0.6779, 0.5218], ["Si", 0.4837, 0.6605, 0.2804], ["O", 0.9879, 0.4805, 0.5573], ["Hf", 0.7947, 0.6017, 0.2969], ["Si", 0.7631, 0.3071, 0.2341], ["O", 0.0974, 0.003, 0.674], ["Hf", 0.8224, 0.9205, 0.4606], ["Si", 0.4252, 0.0351, 0.7713], ["O", 0.3728, 0.3915, 0.6788], ["O", 0.8975, 0.3086, 0.7329], ["O", 0.7491, 0.0442, 0.3726], ["O", 0.9338, 0.205, 0.5173], ["Si", 0.6863, 0.2159, 0.9896], ["O", 0.3986, 0.1262, 0.8741], ["O", 0.1089, 0.0971, 0.2526], ["O", 0.3211, 0.0294, 0.671], ["O", 0.8761, 0.7757, 0.3691], ["Si", 0.6032, 0.1607, 0.6135], ["Hf", 0.1568, 0.965, 0.3693], ["O", 0.8742, 0.9586, 0.6237], ["Si", 0.8424, 0.2564, 0.6001], ["O", 0.1965, 0.5268, 0.2883], ["O", 0.7741, 0.6742, 0.9102], ["O", 0.828, 0.6287, 0.1328], ["Si", 0.2876, 0.4753, 0.2036], ["Hf", 0.9965, 0.4786, 0.8002], ["O", 0.2542, 0.7764, 0.6858], ["Hf", 0.2032, 0.3414, 0.9531], ["Si", 0.8786, 0.6481, 0.0021], ["Si", 0.5073, 0.0908, 0.1123], ["Si", 0.6627, 0.6208, 0.8323], ["O", 0.1149, 0.8018, 0.4253], ["Si", 0.4602, 0.3663, 0.5755], ["O", 0.9821, 0.9915, 0.3968], ["O", 0.4016, 0.2878, 0.4702], ["Si", 0.2047, 0.0893, 0.637], ["Si", 0.0383, 0.8607, 0.9392], ["Hf", 0.2089, 0.0553, 0.1145], ["Si", 0.2339, 0.3515, 0.672], ["O", 0.7186, 0.3072, 0.0973], ["O", 0.4371, 0.6731, 0.4155], ["O", 0.9689, 0.7625, 0.012], ["O", 0.9634, 0.7063, 0.5662], ["O", 0.8571, 0.5407, 0.708], ["O", 0.4439, 0.9148, 0.8279], ["O", 0.7864, 0.4364, 0.2836], ["O", 0.7713, 0.5787, 0.5018], ["O", 0.082, 0.9715, 0.0214], ["O", 0.0158, 0.3193, 0.9174], ["O", 0.7741, 0.3568, 0.5492], ["O", 0.4611, 0.2146, 0.0856], ["O", 0.3241, 0.8926, 0.4245], ["O", 0.3166, 0.0912, 0.2944], ["Si", 0.8992, 0.5779, 0.5766], ["O", 0.5418, 0.0782, 0.7053], ["O", 0.662, 0.2414, 0.3105], ["O", 0.1939, 0.3682, 0.5378], ["O", 0.5431, 0.0514, 0.2514], ["O", 0.2108, 0.2149, 0.7023], ["O", 0.4601, 0.73, 0.623], ["O", 0.2281, 0.4621, 0.071], ["O", 0.0977, 0.3007, 0.3518], ["O", 0.5867, 0.264, 0.9055], ["O", 0.6557, 0.4812, 0.8176], ["O", 0.8012, 0.199, 0.9177], ["O", 0.6203, 0.6366, 0.3181], ["O", 0.6648, 0.6472, 0.6878], ["O", 0.2991, 0.6617, 0.8618], ["Hf", 0.3043, 0.7421, 0.5199], ["Si", 0.6361, 0.1141, 0.3561], ["O", 0.2189, 0.8998, 0.2146], ["O", 0.6765, 0.8234, 0.4915], ["O", 0.5396, 0.4846, 0.5479], ["O", 0.957, 0.8939, 0.8273], ["Hf", 0.2646, 0.2393, 0.3648], ["O", 0.6287, 0.093, 0.0422], ["Si", 0.1893, 0.7153, 0.7979], ["Hf", 0.1102, 0.4754, 0.4292], ["Si", 0.9197, 0.2285, 0.8511], ["Hf", 0.3877, 0.9223, 0.2646], ["O", 0.1951, 0.1029, 0.4932], ["O", 0.7413, 0.1586, 0.6367], ["O", 0.4111, 0.5574, 0.2056], ["O", 0.1663, 0.4116, 0.7781], ["Hf", 0.6893, 0.4632, 0.6482], ["O", 0.2088, 0.6017, 0.5118], ["O", 0.0825, 0.6228, 0.7669], ["Si", 0.9937, 0.7252, 0.4275], ["Si", 0.9693, 0.9899, 0.729], ["O", 0.5681, 0.1157, 0.4784]]}, "run_times": ["r²SCAN and HSE06 on the channel's crystal in our DFT code (8 atoms): 8 s on 16 vCPUs (Intel Xeon).", "melt, quench and vibrations of the glass with PET-MAD, 6 runs (105 atoms): 2,410 to 2,754 s each on 4 vCPUs (AMD EPYC).", "r²SCAN relaxation of the glass in our DFT code, 6 runs (105 atoms): 123 to 707 s each on 16 vCPUs (AMD EPYC, Intel Xeon).", "levels of the glass in our DFT code, once with HSE06 and twice with dielectric-dependent PBE0, 6 runs (105 atoms): 325 to 522 s each on 16 vCPUs (AMD EPYC).", "melt and quench of the insulator on the channel with PET-MAD, 10 runs (285 atoms): 1,143 to 1,670 s each on 16 vCPUs (AMD EPYC).", "r²SCAN relaxation of the stack in our DFT code, 10 runs (381 atoms): 181 to 527 s each on 16 vCPUs (AMD EPYC, Intel Xeon)."]}